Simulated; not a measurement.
{"formula": "Dy2S3", "space_group": "Pnma", "property": "relaxed structure and ground state", "method": {"name": "PBEsol", "program": "our DFT code", "in_general": "The crystal is relaxed with density functional theory in our DFT code, a plane-wave PAW code, using PBEsol, a GGA functional, with spin. DFT starts from a learned potential's guess (PET-MAD or PET-OMat) where that lies near the starting structure, and from the starting structure too where the guess goes far. A few collinear magnetic orders are tried wherever a moment survives, and the relaxation keeps the starting symmetry unless such an order lowers it. All this is at 0 K, for perfectly ordered crystals, without zero-point energy, spin–orbit coupling, a Hubbard U or long-range dispersion forces.", "caveats": ["Holding 4f in the core can leave false steps in formation energy against La and Lu, which keep it in the valence. We haven't measured them in PBEsol. A frozen 4f shell overstates the lanthanides' contraction. In our r²SCAN tests against measured cells, insulators' volumes were typically 2% too large with Pr or Nd and 1 to 2% too small with Dy to Tm, against 0.5% too large with Y, La or Lu.", "Our PAW files hold the 4f electrons of Dy in the core, as those of a trivalent ion, so its 4f moments and levels are left out unless a method treats that shell by name."]}, "notes": ["Dy is calculated as trivalent, with its 4f electrons held in the core, so their moment and levels are left out. Its PAW file is pslibrary's, regenerated by Quantum ESPRESSO 7.5's atomic code with an added f projector that was set by agreement with VASP.", "Holding 4f in the core can leave false steps in formation energy against La and Lu, which keep it in the valence. We haven't measured them in PBEsol. A frozen 4f shell overstates the lanthanides' contraction. In our r²SCAN tests against measured cells, insulators' volumes were typically 2% too large with Pr or Nd and 1 to 2% too small with Dy to Tm, against 0.5% too large with Y, La or Lu."], "values": {"volume_Å3_per_atom": 20.64, "density_g_per_cm3": 6.78, "formation_energy_eV_per_atom": -2.156, "band_gap_eV": 0.52, "least_direct_gap_eV": 0.53, "magnetic_order_without_4f_moments": "none"}, "structure": {"cell": {"a": 7.182, "b": 3.841, "c": 14.965}, "sites": [["Dy", "4c", 0.1409, 0.25, 0.2043], ["Dy", "4c", 0.2665, 0.25, 0.9572], ["S", "4c", 0.0067, 0.25, 0.391], ["S", "4c", 0.1488, 0.25, 0.7817], ["S", "4c", 0.3766, 0.25, 0.5674]], "relaxed_in": "PBEsol", "starting_structure": "a measured one from the Crystallography Open Database", "before_relaxation": {"space_group": "Pnma", "cell": {"a": 7.284, "b": 3.881, "c": 15.143}, "sites": [["Dy", "4c", 0.1406, 0.25, 0.2043], ["Dy", "4c", 0.2669, 0.25, 0.9571], ["S", "4c", 0.0093, 0.25, 0.3921], ["S", "4c", 0.1499, 0.25, 0.7816], ["S", "4c", 0.3754, 0.25, 0.567]]}}, "measured": ["Measured at an unlisted temperature: a = 7.284 Å, b = 3.881 Å and c = 15.143 Å (Meetsma et al., Acta Crystallographica C, 1991; COD 2000171). The relaxed volume is 3.6% smaller. In the measured cell, the relaxed fractional coordinates put every atom within 0.03 Å of its measured place."], "notes_on_the_results": {"notes": ["Relaxed Dy₂S₃: space group Pnma, 20 atoms in the primitive cell, 20.64 Å³ per atom, 6.78 g/cm³", "Neighbours: Dy1 has 8 S at 2.70 to 2.99 Å. Dy2 has 7 S at 2.71 to 2.85 Å. S1 has 5 Dy at 2.71 to 2.99 Å. S2 has 5 Dy (2 at 2.70, 1 at 2.76 and 2 at 2.84 Å). S3 has 5 Dy (2 at 2.73, 2 at 2.81 and 1 at 2.82 Å). The shortest Dy–Dy distance is 3.81 Å.", "Formation energy: −2.156 eV per atom, from hcp Dy (space group P6_3/mmc) and orthorhombic S₈ (space group Fddd).", "Magnetism: no moments survive from a start with parallel spins. Dy's 4f moment is left out, since its 4f electrons are held in the core.", "Band gap (PBEsol): 0.52 eV, indirect, from a point near k = (0.42, 0, 0) to Γ. The least direct gap is 0.53 eV, at Γ. Here k is in the reciprocal axes of the conventional cell."]}, "run_times": {"this_calculation": ["The learned potential PET-OMat, first guess at the structure, which DFT may not use (20 atoms): 9 s on 4 vCPUs (Intel Xeon).", "Our DFT code, PBEsol single point, 3 runs (20 atoms): from 31 s to 38 s (both of those: 96 k-points) on 4 vCPUs (Intel Xeon), summing to 1.8 min.", "Our DFT code, PBEsol relaxation (20 atoms, 40 k-points, 6 steps): 2.2 min on 4 vCPUs (Intel Xeon).", "Our DFT code, PBEsol single point with band energies (20 atoms, 64 k-points, bands at 84 k-points): 8 s on 16 vCPUs (AMD EPYC).", "Our DFT code, PBEsol single point with band energies, 2 runs (20 atoms, 64 k-points): 15 s (bands at 9 k-points) and 22 s (bands at 8 k-points) on 4 vCPUs.", "Together these used 21 vCPU-minutes."]}}